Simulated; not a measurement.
{"formula": "AgHg2RhF8", "space_group": "P2/m", "property": "spin–orbit splittings at the band edges", "method": {"name": "r²SCAN with spin–orbit coupling", "program": "dft", "known_error": "In our tests on 11 semiconductors with no atom heavier than tellurium, r²SCAN's split-off energies were typically 5% under the measured ones (in Carrier and Wei, arXiv:cond-mat/0403409), while its gaps are usually too narrow, and its spin splittings have had only one test against measurement (Sakano et al., arXiv:1205.3005)."}, "notes": ["The bands, and so the gap, were made self-consistent with spin–orbit coupling, with no atom moved.", "The crystal has an inversion, which with time reversal keeps every level twofold, so no band's spins are split.", "Coordinates of k are in the reciprocal axes of the conventional cell.", "The remaining notes are on the crystal's structure and ground state.", "r²SCAN+rVV10 puts Cu's and Ag's filled d levels too high, so such a compound's gap is typically 1 to 2 eV too narrow, and can close."], "caution": "The crystal's structure or ground state is in some doubt; see the notes after the results.", "structure": {"cell": {"a": 4.225, "b": 7.397, "c": 5.28, "beta": 100.56}, "sites": [["Ag", "1a", 0, 0, 0], ["Hg", "2l", 0.5, 0.2468, 0.5], ["Rh", "1b", 0, 0.5, 0], ["F", "2m", 0.4543, 0, 0.743], ["F", "2n", 0.4239, 0.5, 0.2284], ["F", "4o", 0.0593, 0.2977, 0.766]], "relaxed_in": "r²SCAN+rVV10", "starting_structure": "a calculated one from the Alexandria database"}, "values": {"r²SCAN_gap_without_the_coupling_eV": 0.61, "r²SCAN_gap_with_the_coupling_eV": 0.59, "valence_top_at": "zone-boundary point k = (0.5, 0, −0.5)", "conduction_bottom_at": "Γ", "valence_spin_splitting_meV": 0, "valence_spin_splitting_coefficient_α_eV_Å": 0, "conduction_spin_splitting_meV": 0, "conduction_spin_splitting_coefficient_α_eV_Å": 0}, "ground_state": {"method": "r²SCAN+rVV10", "program": "dft", "energy_above_hull_meV_per_atom": 38, "magnetic_order": "none"}, "notes_on_the_results": {"notes": ["Without the coupling, neither edge is a threefold level that lies clear of the other bands, so no split-off energy is given.", "The remaining notes are on the crystal's structure and ground state.", "The crystal's strongest bonds, judged by their lengths, formed layers before its relaxation, and now form a three-dimensional network."]}, "run_times": {"this_property": ["r²SCAN single point, 2 runs (12 atoms): 7 s (63 k-points) and 17 s (240 k-points) on 4 vCPUs (Intel Xeon).", "r²SCAN single point with band energies (12 atoms, 144 k-points, bands at 240 k-points): 9 s on 16 vCPUs (Intel Xeon).", "r²SCAN single point with band energies (12 atoms, 144 k-points, bands at 10 k-points): 13 s on 4 vCPUs (Intel Xeon).", "r²SCAN+SOC single point with band energies (12 atoms, 90 k-points, with a search for the band edges over many further k-points): 11 s on 16 vCPUs (Intel Xeon).", "Together these used 7.8 vCPU-minutes."]}}